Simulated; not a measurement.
{"formula": "Ra2CuGe2O7", "space_group": "P-42_1m", "property": "magnetic ground state among collinear orders", "method": {"name": "r²SCAN+U (U = 3 eV on Cu)", "program": "dft", "known_error": "It can choose the wrong order, or give one to a crystal that really has none, and on three antiferromagnets of divalent Cu in our tests, r²SCAN with a U made the strongest coupling 1.3 to 1.9 times the measured one."}, "notes": ["The moments are spins alone, and a site's is that within a sphere whose radius is about 0.4 of its atom's shortest bond.", "A label such as O3 counts that element's sites, in the structure's order.", "The values with spin–orbit coupling rest on a further run, with no atom moved and the spins started along c. All the others leave it out.", "Nearly all the compounds of Ra from which the hull is built are copies of like elements' compounds, so a missing competing phase is likelier than usual.", "In our tests on ten oxides and oxychlorides of divalent Cu, the gap in r²SCAN with a U missed measured ones by 0.4 eV on average, and was from 1.0 too narrow to 0.4 too wide."], "caution": "Some of these results are doubtful; see the notes after them.", "structure": {"cell": {"a": 8.598, "c": 5.568}, "sites": [["Ra", "4e", 0.1669, 0.6669, 0.4923], ["Cu", "2a", 0, 0, 0], ["Ge", "4e", 0.3623, 0.8623, 0.0211], ["O", "2c", 0, 0.5, 0.8567], ["O", "4e", 0.3668, 0.8668, 0.7115], ["O", "8f", 0.0801, 0.1875, 0.8425]], "relaxed_in": "r²SCAN+U (U = 3 eV on Cu)", "starting_structure": "a guess, made by putting other elements into another crystal's structure, with its cell estimated from like compounds, by learned potentials and a fit to DFT's volumes"}, "values": {"magnetic_order": "antiferromagnetic", "kind_of_order_is_decided_in_this_method": true, "net_moment_μB_per_formula_unit": 0.0, "site_moments_μB": {"Cu": [0.72, -0.72], "O3": [0.05, -0.05]}, "with_spin_orbit": {"sizes_of_spin_moments_μB": {"Cu": 0.72}}, "without_it_on_the_same_k_points": {"sizes_of_spin_moments_μB": {"Cu": 0.72}}, "list_of_orders": [{"order": "the ground state's order (spins opposed in none of the Cu–Cu pairs at 5.57 Å and all at 6.08 Å)", "energy_meV_per_magnetic_atom": -2.5}, {"order": "spins opposed in all of the Cu–Cu pairs at 5.57 Å and all at 6.08 Å", "energy_meV_per_magnetic_atom": -2.4}, {"order": "spins opposed in all of the Cu–Cu pairs at 5.57 Å and half at 6.08 Å", "energy_meV_per_magnetic_atom": -1.3}, {"order": "spins opposed in none of the Cu–Cu pairs at 5.57 Å and half at 6.08 Å", "energy_meV_per_magnetic_atom": -1.2}, {"order": "parallel spins", "energy_meV_per_magnetic_atom": 0}]}, "ground_state": {"method": "r²SCAN+U", "program": "dft", "energy_above_hull_meV_per_atom": 21}, "notes_on_the_results": {"notes": ["By their coarse meshes of k-points, the list's energies can be several meV off.", "Spins are parallel out to 5.57 Å, and opposed in all of the Cu–Cu pairs at 6.08 Å and in all at 8.24 Å. The spins form alternating (100) layers, 4.3 Å apart.", "This is the lowest state found from seven collinear starts. The list's distances and energies, per Cu, are from rougher runs with fewer k-points, on the structure relaxed from parallel spins. With the full k-points, and relaxed only where that promised a gain, this state lies 2.4 meV per Cu below parallel spins. Relaxing this order promised next to no gain, so its structure is the one to which the parallel start relaxed. The list leaves out further states, from −0.1 up.", "The electrons with a U may settle in several states, and this is the lowest that a search found in this cell."]}}